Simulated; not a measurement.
{"formula": "LaZr2Pd9", "space_group": "P4/mmm", "property": "electron–phonon coupling and superconductivity", "method": {"name": "Harmonic phonons and their coupling to the electrons by linear response in r²SCAN, without spin–orbit coupling, and then the isotropic Eliashberg equations, with an assumed μ* of 0.13, the conventional value (arXiv:cond-mat/9604124), which we take at the phonons' root mean square energy", "program": "dft", "known_error": "In our tests on 39 superconductors it gave 0.3 to 5.5 times the measured transition temperature, and typically 1.3 times, on 20 its λ was typically 1.5 times the value inferred from experiment, and a few metals that hardly superconduct, or don't, got transitions of up to 12 K."}, "notes": ["The mesh of phonons stands for a supercell 12 Å wide. The electrons' smearing of 0.4 eV, with which the phonons were calculated, can hide a weak charge-density wave. For the sums over the Fermi surface, the phonons and their coupling were interpolated onto a much denser mesh.", "A transition temperature of zero means that none was found down to 0.1 K."], "caution": "Some of these results are doubtful; see the notes after them.", "structure": {"cell": {"a": 4.064, "c": 12.205}, "sites": [["La", "1a", 0, 0, 0], ["Zr", "2g", 0, 0, 0.3371], ["Pd", "1c", 0.5, 0.5, 0], ["Pd", "2e", 0, 0.5, 0.5], ["Pd", "2h", 0.5, 0.5, 0.3404], ["Pd", "4i", 0, 0.5, 0.1808]], "relaxed_in": "r²SCAN", "starting_structure": "a calculated one from the Alexandria database"}, "values": {"electron_phonon_coupling_lambda": 0.06, "lambda_by_the_element_that_moves": {"La": 0.01, "Zr": 0.01, "Pd": 0.04}, "three_lowest_branches_share_of_lambda_percent": 13, "most_strongly_coupled_share_of_the_zone_that_gives_half_of_lambda_percent": 38, "superconducting_temperature_K": 0.0, "superconducting_temperature_at_other_mu_star_K": {"0.10": 0, "0.16": 0}, "superconducting_temperature_anisotropic_K": 0.0, "sommerfeld_coefficient_with_phonon_enhancement_mJ_per_K2_per_mol_of_formula_units": 3.5, "states_of_both_spins_at_fermi_level_per_eV_per_atom": 0.12, "plasma_energy_eV": 3.3, "root_mean_square_fermi_speed_1e6_m_per_s": 0.78, "coupling_weighted_logarithmic_mean_phonon_energy_meV": 15, "coupling_weighted_root_mean_square_phonon_energy_meV": 17, "lambda_times_mean_square_phonon_energy_meV2": 18, "phonon_energy_below_which_half_of_lambda_lies_meV": 16, "highest_phonon_energy_meV": 27}, "ground_state": {"method": "r²SCAN", "program": "dft", "energy_above_hull_meV_per_atom": 7, "magnetic_order": "none"}, "notes_on_the_results": {"notes": ["With an eighth of the points on the mesh for the Fermi surface, λ comes out within 1%. The full mesh's density of states is within 3% of the converged one. The phonons' own mesh wasn't refined. The phonons were calculated directly at none of the wavevectors that would double the primitive cell, so an instability there could be missed."]}, "run_times": {"this_property": ["r²SCAN single point, 2 runs (12 atoms): 9 s (50 k-points) and 32 s (432 k-points) on 4 vCPUs (Intel Xeon).", "r²SCAN relaxation (12 atoms, 243 k-points, 3 steps): 8 s on 16 vCPUs (Intel Xeon).", "r²SCAN DFPT electron–phonon coupling with its ground state, Boltzmann resistivity and Eliashberg equations (12 atoms, 243 k-points, 9-point q-mesh, 4,608-point fine k- and q-mesh): 22 min on 60 vCPUs (Intel Xeon).", "Together these used 22 vCPU-hours."]}}